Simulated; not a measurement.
{"formula": "CeRu4As12", "space_group": "Im-3", "property": "Bader charges", "method": {"name": "r²SCAN, with Bader's analysis of the density", "program": "our DFT code", "known_error": "In our tests on over 100 crystals, our DFT code's and VASP's mean charges of an element differed by 0.01 e in the median, and by about 0.3 e at most, in perchlorates, where our DFT code's match a calculation with all the electrons."}, "notes": ["A Bader charge is not an oxidation state: in a salt it's usually smaller, and in an alloy it also counts how the atoms share the space.", "Our own script averages the atoms' charges, and gives any maximum of the density on a bond between two like atoms of a non-metal or metalloid to those atoms.", "Electrons between the atoms, as in an electride, count as an atom's unless the density has a maximum there.", "The remaining notes are on the crystal's structure and ground state.", "r²SCAN leaves the 4f electron of trivalent Ce at the Fermi level, which can make an insulator a metal. A partly filled 4f shell has several states in r²SCAN, and a calculation can end in one that is up to 0.1 eV per atom above the lowest.", "r²SCAN can give a metal moments that are too large, or that the real one lacks, and can choose the wrong order."], "caution": "The crystal's structure or ground state is in some doubt; see the notes after the results.", "structure": {"cell": {"a": 8.529}, "sites": [["Ce", "2a", 0, 0, 0], ["Ru", "8c", 0.25, 0.25, 0.25], ["As", "24g", 0, 0.1493, 0.3489]], "relaxed_in": "r²SCAN", "starting_structure": "a calculated one from the Materials Project"}, "values": {"mean_charges_e": {"Ce": 1.66, "Ru": -0.07, "As": -0.11}, "mean_basin_volumes_Å3": {"Ce": 20.4, "Ru": 16.4, "As": 18.7}}, "ground_state": {"method": "r²SCAN", "program": "our DFT code", "energy_above_hull_meV_per_atom": 0, "magnetic_order": "antiferromagnetic"}, "notes_on_the_results": {"notes": ["The remaining notes are on the crystal's structure and ground state.", "The ground state's bands, in r²SCAN, touch or overlap only slightly, and that functional can close a real gap."]}, "run_times": {"this_property": ["Our DFT code, r²SCAN single point with Bader charges (34 atoms, 128 k-points, spin-polarised): 1.8 min on 16 vCPUs (AMD EPYC)."]}}